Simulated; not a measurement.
{"formula": "BaMo6Te6", "space_group": "P-6", "property": "band gap", "method": {"name": "HSE06, without phonons or spin–orbit coupling, but for the values that name the coupling", "program": "dft", "known_error": "In our tests HSE06 closed several narrow gaps, of up to 0.3 eV, and an optical one of 0.75 eV. A zero can also be false where the real crystal has a lower symmetry."}, "notes": ["The calculation keeps the crystal's symmetry, so it could miss a gap that needs orbitals or charges to order, or atoms to pair."], "caution": "The crystal's structure or ground state is in some doubt; see the notes after the results.", "structure": {"cell": {"a": 9.45, "c": 4.59}, "sites": [["Ba", "1a", 0, 0, 0], ["Mo", "3j", 0.192, 0.4923, 0], ["Mo", "3k", 0.1583, 0.6354, 0.5], ["Te", "3j", 0.4065, 0.3646, 0], ["Te", "3k", 0.0244, 0.2946, 0.5]], "relaxed_in": "r²SCAN+rVV10", "starting_structure": "a calculated one from the Alexandria database"}, "values": {"band_gap_eV": 0.0, "band_gap_with_spin_orbit_eV": 0.0}, "ground_state": {"method": "r²SCAN+rVV10", "program": "dft", "energy_above_hull_meV_per_atom": 0, "band_gap_eV": 0.0, "band_gap_with_spin_orbit_eV": 0.0, "magnetic_order": "none"}, "notes_on_the_results": {"notes": ["The bands touch, cross or nearly do, so any gap is under 0.05 eV.", "The band edges aren't followed once the gap has closed, so how far the bands overlap or have crossed is unknown.", "When HSE06 is made self-consistent with spin–orbit coupling, any gap is still under 0.05 eV.", "The remaining notes are on the crystal's structure and ground state.", "The ground state's bands, in r²SCAN+rVV10, touch or overlap only slightly, and that functional can close a real gap."]}, "run_times": {"this_property": ["HSE06 single point with band energies (13 atoms, 54 k-points, bands at 5 k-points): 43 s on 16 vCPUs (AMD EPYC).", "HSE06 single point (13 atoms, 54 k-points): 40 s on 16 vCPUs (AMD EPYC).", "HSE06+SOC single point with band energies (13 atoms, 54 k-points, bands at 1 k-point): 8.3 min on 16 vCPUs (AMD EPYC).", "Together these used 2.6 vCPU-hours."]}}